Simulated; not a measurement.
{"formula": "YPtSb", "space_group": "F-43m", "property": "Raman spectrum", "method": {"name": "harmonic modes at Γ, from force constants, Born charges and Raman tensors by perturbation theory in r²SCAN, with Placzek's formula for a powder's areas at 532 nm and 300 K, off resonance", "program": "The DFT code, with our own scripts for the modes, their symmetries and their areas", "known_error": "In our tests on 40 insulators, half of 110 measured Raman lines were met within 1.4%, and nine in ten within 7%."}, "notes": ["Strongest means of largest area. Widths aren't calculated, and a narrow line may stand taller.", "Only a few kinds of bond are examined in naming a mode's motion, so it may also stretch others.", "Polar modes are given at their transverse frequencies, with only the Raman area that is scattered within about 15 cm⁻¹ of those. Their longitudinal and oblique waves scatter at other frequencies, and are left out of the lines, the total and the shares.", "The values leave out spin–orbit coupling.", "The remaining notes are on the crystal's structure and ground state.", "The ground state's two gaps alone don't show whether spin–orbit coupling has inverted the bands.", "With spin–orbit coupling a gap in r²SCAN is usually too narrow, unless the bands are inverted, so it needn't be nearer the real one than the gap without."], "caution": "Some of these results are doubtful; see the notes after them.", "values": {"lines_allowed_by_symmetry": 2, "strongest_line_cm-1": null, "strongest_line_percent_of_area": null, "strongest_line_efficiency_1e-9_per_cm_per_sr": null, "total_efficiency_1e-9_per_cm_per_sr": null, "lines": [{"frequency_cm-1": 125, "symmetry": "T2", "area_percent_of_strongest": null, "kinetic_energy_and_motion": "Sb 52%, Pt 46%; stretches Pt–Sb"}, {"frequency_cm-1": 184, "symmetry": "T2", "area_percent_of_strongest": null, "kinetic_energy_and_motion": "Y 76%, Sb 18%"}], "optical_modes_by_where_symmetry_allows_them": {"Raman and infrared": "2T2"}, "mean_electronic_permittivity": 17.89}, "structure": {"cell": {"a": 6.585}, "sites": [["Y", "4a", 0, 0, 0], ["Pt", "4c", 0.25, 0.25, 0.25], ["Sb", "4b", 0.5, 0.5, 0.5]], "relaxed_in": "r²SCAN", "starting_structure": "a measured one from the Crystallography Open Database"}, "ground_state": {"method": "r²SCAN", "program": "dft", "energy_above_hull_meV_per_atom": 0, "magnetic_order": "none"}, "notes_on_the_results": {"notes": ["In r²SCAN the least direct gap is only 0.46 eV, under our limit of 0.7 eV, below which a response of third order depends strongly on the gap, and may not be converged. So the lines' areas are unsettled, and nothing that rests on them counts as a value.", "By the unsettled areas, the line of largest area, at 125 cm⁻¹ and of symmetry T2, has an efficiency of 117905 × 10⁻⁹ per cm and steradian, and 94% of the area of all the transverse lines. Together, they have 125127 × 10⁻⁹ per cm and steradian.", "With a least direct gap of only 0.46 eV in r²SCAN, the Raman strengths are rough, and in our test a gap of 1.2 eV gave ZnO the wrong strongest line. They grow fast as a gap narrows, so any error in the gap shows in them, and a laser of 2.33 eV that is near the real gap, or above it, gives other strengths, by resonance.", "A separate calculation of its harmonic spectrum, by frozen waves, found no imaginary mode at its own wavevectors.", "The remaining notes are on the crystal's structure and ground state.", "Without spin–orbit coupling, a narrow gap in r²SCAN of a compound of Sb, Te, Hg or Tl can be too wide as well as too narrow."]}, "run_times": {"this_property": ["r²SCAN DFPT Γ-point phonons, permittivity and Born charges with their ground state (3 atoms, 8×8×8 k-mesh, further k-points of its own for the field's response): 38 s on 4 vCPUs (AMD EPYC).", "r²SCAN DFPT Raman tensors and χ⁽²⁾ with their ground state (3 atoms, 5×5×5 k-mesh, 9×9×9 k-mesh for the density and further k-points of its own for the field's response): 64 s on 16 vCPUs (AMD EPYC).", "Together these used 20 vCPU-minutes."]}}